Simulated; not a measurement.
{"formula": "TlSrIO6", "space_group": "P312", "property": "orbital make-up of the electronic states", "method": {"name": "r²SCAN, with Löwdin's projections of the states", "program": "our DFT code", "known_error": "In our tests on 61 crystals, our DFT code and VASP agreed within 0.05 eV on a centre and 1 point on a share nine times in ten, but another choice of orbitals often changes a share by 10 to 60% of itself, and typically moves a centre by 0.1 eV, or by 0.3 for an early metal's d and 0.7 for a metal's p."}, "notes": ["Our DFT code projects the states on free atoms' orbitals, made orthogonal by Löwdin's method, and our own script averages over energy, so counts and shares are approximate.", "A shell's centre is the mean energy of the middle 80% of its filled states, over all its element's atoms, and its marks are the means around their 10% and 90% points. Its count includes its share of the bonds, so a formally empty shell has one too.", "What a shell has below the lowest energy that is counted, as in the 2s bands of N, O and F, is left out, so its count can be short.", "Energies are from the valence-band top, and states are counted down to −12 eV, or −17 for Tl 6s. A shell may have gaps between its marks, so its centre is a mean and needn't be a level. Weight in a distant band can pull a mark far out, and the centre too.", "The shares of the highest filled and the lowest empty state are means over any states that are degenerate with them. Those within 0.3 eV can differ, since a flatter band nearby can outweigh that state.", "The empty d shell of Sr is projected on for the shares, and not for the counts.", "The d shell of Sr is wide enough to take in part of the neighbours' states, so its weight in the filled states can be too high.", "These states are calculated without spin–orbit coupling, which would split I 5p and Tl 6p.", "The remaining notes are on the crystal's structure and ground state.", "The gap in r²SCAN is typically 20 to 30% too narrow, by our tests."], "caution": "Some of these results are doubtful; see the notes after them.", "structure": {"cell": {"a": 5.529, "c": 5.213}, "sites": [["Tl", "1a", 0, 0, 0], ["Sr", "1d", "1/3", "2/3", 0.5], ["I", "1e", "2/3", "1/3", 0], ["O", "6l", 0.3821, 0.0592, 0.7906]], "relaxed_in": "r²SCAN", "starting_structure": "a calculated one from the Alexandria database"}, "values": {"filled_shells": {"Tl 6s": {"electrons_per_atom": 0.8, "centre_eV": -5.37, "lower_mark_eV": -7.4, "upper_mark_eV": -4.5}, "Tl 6p": {"electrons_per_atom": 0.7, "centre_eV": -3.13, "lower_mark_eV": -6.3, "upper_mark_eV": -1.4}, "I 5p": {"electrons_per_atom": 1.4, "centre_eV": -5.68, "lower_mark_eV": -6.5, "upper_mark_eV": -5.2}, "O 2p": {"electrons_per_atom": 5.0, "centre_eV": -2.15, "lower_mark_eV": -5.8, "upper_mark_eV": -0.2}}, "shares_within_0.3_eV_of_the_valence_band_top_percent": {"O 2p": 95, "Sr 4d": 1, "the rest": 4}, "shares_within_0.3_eV_of_the_conduction_band_bottom_percent": {"O 2p": 34, "Tl 6s": 21, "the rest": 44}, "shares_of_the_highest_filled_state_percent": {"O 2p": 96, "the rest": 4}, "shares_of_the_lowest_empty_state_percent": {"O 2p": 31, "Tl 6s": 20, "the rest": 49}}, "ground_state": {"method": "r²SCAN", "program": "our DFT code", "energy_above_hull_meV_per_atom": 8, "magnetic_order": "none"}, "notes_on_the_results": {"notes": ["The rest of the states lies in shells that aren't named, such as most elements' outer s, or in no orbital, as between the atoms. At the conduction-band bottom it is so large that the named shells are a poor description. Most metals' empty p shells aren't projected on, so their neighbours' counts and shares take in part of that weight.", "The remaining notes are on the crystal's structure and ground state.", "The crystal lies 8 meV per atom above another structure of this formula, one built by analogy with a form of SrInIO₆, in space group P-31c."]}, "run_times": {"this_property": ["Our DFT code, r²SCAN single point with density of states, 2 runs (9 atoms, 180 k-points, 1,584-point k-mesh for the density of states): 13 to 14 s each on 16 vCPUs (AMD EPYC).", "Of these, the runs added for the analysis of the shells (methods run: r²SCAN) used 3.7 vCPU-minutes.", "Of these, the runs added for the analysis of the band edges (methods run: r²SCAN) used 3.5 vCPU-minutes.", "A calculation may also rest on runs that weren't added for it."]}}